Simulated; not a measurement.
{"formula": "Li4SnSb2", "space_group": "R-3m", "property": "Bader charges", "method": {"name": "r²SCAN, with Bader's analysis of the density", "program": "our DFT code", "known_error": "In our tests on over 100 crystals, our DFT code's and VASP's mean charges of an element differed by 0.01 e in the median, and by about 0.3 e at most, in perchlorates, where our DFT code's match a calculation with all the electrons."}, "notes": ["A Bader charge is not an oxidation state: in a salt it's usually smaller, and in an alloy it also counts how the atoms share the space.", "Our own script averages the atoms' charges, and gives any maximum of the density on a bond between two like atoms of a non-metal or metalloid to those atoms.", "The values leave out spin–orbit coupling.", "The remaining notes are on the crystal's structure and ground state.", "With spin–orbit coupling a gap in r²SCAN is usually too narrow, so it needn't be nearer the real one than the gap without."], "caution": "The crystal's structure or ground state is in some doubt; see the notes after the results.", "values": {"mean_charges_e": {"Li": 0.87, "Sn": -0.01, "Sb": -1.74}, "mean_basin_volumes_Å3": {"Li": 4.1, "Sn": 29.9, "Sb": 54.3}}, "structure": {"cell": {"a": 4.776, "c": 23.496}, "sites": [["Li", "6c", 0, 0, 0.1305], ["Li", "6c", 0, 0, 0.3867], ["Sn", "3a", 0, 0, 0], ["Sb", "6c", 0, 0, 0.2513]], "relaxed_in": "r²SCAN", "starting_structure": "a calculated one from the Alexandria database"}, "ground_state": {"method": "r²SCAN", "program": "our DFT code", "energy_above_hull_meV_per_atom": 63, "magnetic_order": "none"}, "notes_on_the_results": {"notes": ["The remaining notes are on the crystal's structure and ground state.", "Without spin–orbit coupling, a narrow gap in r²SCAN of a compound of Sb, Te, Hg or Tl can be too wide as well as too narrow."]}, "run_times": {"this_property": ["Our DFT code, r²SCAN single point with Bader charges (7 atoms, 256 k-points): 10 s on 4 vCPUs (Intel Xeon)."]}}